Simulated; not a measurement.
{"formula": "RbMnGaF6", "space_group": "P312", "property": "Bader charges", "method": {"name": "r²SCAN+U (U = 1.7 eV on Mn), with Bader's analysis of the density", "program": "our DFT code", "known_error": "In our tests on over 100 crystals, our DFT code's and VASP's mean charges of an element differed by 0.01 e in the median, and by about 0.3 e at most, in perchlorates, where our DFT code's match a calculation with all the electrons."}, "notes": ["A Bader charge is not an oxidation state: in a salt it's usually smaller, and in an alloy it also counts how the atoms share the space.", "Our own script averages the atoms' charges, and gives any maximum of the density on a bond between two like atoms of a non-metal or metalloid to those atoms.", "The remaining notes are on the crystal's structure and ground state.", "In our tests on five chlorides and bromides, the gap in r²SCAN with a U was up to 1.5 eV too narrow. We have tested no fluoride, whose gap may be several eV too narrow.", "r²SCAN+U can choose the wrong magnetic order, or give one to a crystal that really has none."], "caution": "The crystal's structure or ground state is in some doubt; see the notes after the results.", "values": {"mean_charges_e": {"Rb": 0.94, "Mn": 1.65, "Ga": 2.19, "F": -0.8}, "mean_basin_volumes_Å3": {"Rb": 27.2, "Mn": 10.5, "Ga": 6.5, "F": 16.2}}, "structure": {"cell": {"a": 5.431, "c": 5.972}, "sites": [["Rb", "1a", 0, 0, 0], ["Mn", "1d", "1/3", "2/3", 0.5], ["Ga", "1f", "2/3", "1/3", 0.5], ["F", "6l", 0.3956, 0.0305, 0.6807]], "relaxed_in": "r²SCAN+U (U = 1.7 eV on Mn)", "starting_structure": "a calculated one from the Alexandria database"}, "ground_state": {"method": "r²SCAN+U", "program": "our DFT code", "energy_above_hull_meV_per_atom": 11, "magnetic_order": "ferromagnetic", "kind_of_order_is_decided_in_this_method": false}, "notes_on_the_results": {"notes": ["The basins leave out 8% of the cell, where the density is under 0.001 electrons per bohr³.", "The remaining notes are on the crystal's structure and ground state.", "The magnetic order is undecided, since the lowest states are too close to rank with confidence.", "The gap depends on the order: in r²SCAN+U and on the same k-points, another state, with opposed spins and no net moment, has a gap that is 0.14 eV wider."]}, "run_times": {"this_property": ["Our DFT code, r²SCAN+U single point with Bader charges (9 atoms, 384 k-points, spin-polarised): 85 s on 4 vCPUs (Intel Xeon)."]}}